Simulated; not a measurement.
{"formula": "MgMn3(P2O7)2", "space_group": "P2_1/c", "property": "band gap", "method": {"name": "HSE06, without phonons or spin–orbit coupling", "program": "dft"}, "notes": ["Excitations within a partly filled d shell can absorb light far below this gap.", "Coordinates of k are in the reciprocal axes of the conventional cell.", "The remaining notes are on the crystal's structure and ground state.", "r²SCAN+U can choose the wrong magnetic order, or give one to a crystal that really has none."], "caution": "The crystal's structure or ground state is in some doubt; see the notes after the results.", "values": {"band_gap_eV": 4.99, "gap_type": "direct", "valence_top_at": "Γ", "conduction_bottom_at": "Γ", "least_direct_gap_eV": 4.99, "sizes_of_the_largest_moments_within_atomic_spheres_μB": {"Mn": 4.23}}, "structure": {"cell": {"a": 7.426, "b": 7.406, "c": 9.84, "beta": 113.52}, "sites": [["Mg", "2a", 0, 0, 0], ["Mn", "2b", 0.5, 0, 0], ["Mn", "4e", 0.3105, 0.1231, 0.4784], ["P", "4e", 0.0882, 0.1001, 0.6973], ["P", "4e", 0.3553, 0.7039, 0.1824], ["O", "4e", 0.1204, 0.5599, 0.8279], ["O", "4e", 0.1222, 0.2497, 0.6047], ["O", "4e", 0.1619, 0.5838, 0.1484], ["O", "4e", 0.2132, 0.1214, 0.8651], ["O", "4e", 0.2817, 0.6198, 0.6002], ["O", "4e", 0.4744, 0.5978, 0.1148], ["O", "4e", 0.4593, 0.7144, 0.3501]], "relaxed_in": "r²SCAN+U (U = 1.7 eV on Mn)", "starting_structure": "a calculated one from the Materials Project"}, "ground_state": {"method": "r²SCAN+U", "program": "dft", "energy_above_hull_meV_per_atom": 59, "band_gap_eV": 3.96, "magnetic_order": "ferrimagnetic", "kind_of_order_is_decided_in_this_method": false}, "notes_on_the_results": {"notes": ["Both edges belong to the majority spin.", "The valence bands are as high at the zone-boundary point k = (0.5, 0, 0), to within 0.01 eV.", "The remaining notes are on the crystal's structure and ground state.", "The magnetic order is undecided, since the lowest states are too close to rank with confidence.", "The gap depends on the order: in r²SCAN+U and on the same k-points, another state, with opposed spins and no net moment, has a gap that is 0.06 eV wider."], "on_the_method": {"known_error": "We have no test on such salts of divalent manganese, and in our tests on ten ionic halides without moments, to which it gave 4 to 6 eV, HSE06 was 1.1 to 2.6 eV narrower than the measured band gap."}}, "run_times": {"this_property": ["HSE06 single point with band energies (44 atoms, 12 k-points, bands at 8 k-points, spin-polarised): 2.3 min on 16 vCPUs (Intel Xeon)."]}}